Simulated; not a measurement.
{"material": "amorphous Si₄O₅N₂", "nominal_atomic_percent": {"N": 18.18, "O": 45.45, "Si": 36.36}, "how_its_cells_were_made": "The learned potential PET-MAD-S 1.6 cooled 6 melts of about 99 atoms (starting temperature 4000 to 4500 K) at 88 to 99 K/ps, with its pressure corrected to DFT's, to 45% of their starting temperature, and then to 300 K in a few ps. VASP, in r²SCAN+rVV10 without spin, then relaxed each glass's atoms and volume at 0 K. Springs kept the hot anions from pairing. So fast a quench leaves more disorder than a real glass has, and the composition may really crystallise or unmix.", "cell": "Number 3 of 6. One cell's values scatter about the glass's.", "atoms_in_the_cell": {"N": 18, "O": 45, "Si": 36}, "structure": {"method": "A learned potential's quench, last relaxed in r²SCAN+rVV10 by our DFT code.", "cubic_cell_side_angstrom": 10.873, "positions_angstrom": {"N": [[7.05, 10.49, 9.47], [0.46, 0.9, 9.54], [7.32, 5.92, 1.71], [6.94, 1.27, 7.22], [7.02, 4.42, 4.14], [7.61, 8.28, 3.27], [8.07, 6.69, 5.69], [4.68, 0.14, 6.27], [7.62, 3.03, 2.19], [9.29, 1.53, 0.47], [9.25, 0.14, 7.67], [6.78, 9.25, 6.13], [9.1, 6.93, 10.57], [8.59, 8.29, 8.11], [4.87, 1.85, 8.66], [9.1, 8.94, 5.16], [0.82, 7.68, 10.69], [3.34, 3.66, 10.5]], "O": [[6.93, 2.19, 10.24], [3.34, 0.48, 2.36], [4.17, 8.76, 4.58], [3.66, 8.64, 7.14], [9.72, 3.82, 3.82], [1.23, 4.7, 6.79], [9.8, 5.74, 8.08], [0.54, 1.19, 6.62], [1.17, 5.16, 9.4], [2.82, 2.97, 2.22], [1.68, 2.87, 8.55], [5.18, 8.74, 9.35], [5.17, 7.42, 2.55], [5.15, 4.19, 1.81], [5.66, 4.41, 9.33], [3.71, 4.1, 7.79], [0.99, 7.2, 7.89], [1.63, 9.41, 8.99], [3.28, 6.28, 4.05], [5.56, 6.49, 5.02], [2.3, 10.39, 5.51], [10.54, 8.85, 1.56], [0.65, 3.17, 0.13], [5.13, 6.59, 7.79], [3.14, 7.25, 9.34], [6.94, 0.17, 4.51], [5.06, 10.27, 0.64], [1.1, 4.93, 3.43], [1.48, 7.37, 2.61], [1.56, 1.57, 4.07], [10.06, 5.26, 1.58], [2.86, 2.22, 6.31], [0.94, 1.09, 1.52], [8.39, 4.19, 10.79], [9.56, 9.56, 10.1], [7.4, 6.05, 8.86], [2.88, 0.37, 10.59], [9.59, 2.55, 7.69], [9.95, 6.52, 3.75], [2.73, 0.43, 8.01], [6.78, 8.41, 0.61], [6.51, 4.69, 6.76], [2.88, 5.45, 1.54], [2.6, 9.16, 1.22], [8.47, 2.17, 5.22]], "Si": [[0.0, 1.64, 0.25], [6.82, 5.55, 5.41], [10.09, 8.28, 0.07], [2.12, 1.55, 2.52], [6.06, 9.48, 10.49], [4.4, 3.45, 9.17], [0.53, 5.66, 7.98], [8.71, 5.57, 0.7], [1.72, 1.01, 5.56], [1.23, 8.31, 1.35], [8.13, 8.25, 6.49], [3.71, 9.62, 5.87], [2.29, 3.57, 7.24], [10.4, 5.09, 3.14], [8.23, 3.16, 3.89], [4.56, 7.27, 4.06], [8.54, 1.63, 6.79], [3.62, 4.03, 1.3], [1.91, 0.06, 9.35], [8.12, 2.65, 0.5], [8.8, 6.76, 8.88], [3.5, 10.48, 1.0], [10.54, 1.2, 8.05], [6.65, 4.45, 2.42], [6.71, 7.53, 1.99], [1.65, 7.84, 9.25], [3.97, 1.18, 7.39], [7.58, 9.52, 4.51], [6.53, 1.23, 8.99], [8.6, 9.9, 8.82], [2.2, 5.98, 2.91], [6.36, 0.04, 6.12], [8.82, 7.47, 4.31], [1.69, 3.74, 9.96], [4.31, 7.82, 8.38], [6.15, 5.41, 8.17]]}}, "density": {"method": "The volume that VASP's r²SCAN+rVV10 gave after the learned potential's quench.", "known_error": "It was 4% from the measured density (root mean square) in 45 oxide glasses and dense films.", "g_per_cm3": 2.56}, "thermal_conductivity": {"method": "Calculated by the harmonic theory of Allen and Feldman, in r²SCAN+rVV10 without spin, by our plane-wave PAW DFT code. That relaxed the cell's atoms again at its volume, to 0.003 eV/Å, and found its force constants by perturbation theory, at 500 eV and Γ. They were interpolated to 4×4×4 wavevectors, with the long-ranged forces of the Born charges. A mode's diffusivity sums its couplings to the others by the heat flux, and we gave that sum's delta function a Gaussian's standard deviation of 1.6 meV, which is four spacings of the lower half of the modes. The modes have Bose–Einstein statistics, and the structure is frozen at every temperature. Anharmonicity, the long free paths of sound waves, any electrons' heat and a film's interfaces are left out.", "known_error": "It usually reads low, and it failed its check on films. For about 55 bulk oxide glasses at room temperature, it gave a median 0.8 of the measured value, and 0.65 to 1.1 for eight in ten. About a quarter of those were measured as diffusivities, which we multiplied by our own heat capacities. For 19 oxide and nitride films the median was 0.8 too, but that range was 0.5 to 1.6, and it predicted the changes between one laboratory's films no better than assuming none. In–Zn and In–Ga–Zn oxides read 0.45 to 0.75, and no oxide of Hf or Zr could be checked. Other temperatures are nearly unchecked, and the cold values can be much lower still, as Si₃N₄'s was at 100 K.", "cautions": ["Some of these results are doubtful; see the notes after them."], "at_300_k_w_per_m_k": 1.01, "along_x_y_and_z_at_300_k_w_per_m_k": [1.14, 0.927, 0.978], "by_temperature_w_per_m_k": {"100 K": 0.443, "150 K": 0.657, "200 K": 0.814, "250 K": 0.928, "300 K": 1.01, "400 K": 1.13, "500 K": 1.21, "600 K": 1.26}, "notes_on_the_results": {"cautions": ["In this cell, some interpolated modes away from Γ are imaginary, and are left out.", "In this cell, halving or doubling the Gaussian changes the value at 100 K by 12%."]}}, "dielectric_response": {"method": "Perturbation theory in r²SCAN+rVV10 by our DFT code, on a shifted 2×2×2 mesh, with the ions' part from the harmonic modes at Γ. One soft mode can dominate that part in a cell.", "known_error": "These weren't themselves checked against measurements. In 356 oxide cells both constants were a median 2% above those of a method in VASP, whose static constant erred by about 25% against measured oxides. That one was 1.6 to 1.8 times too high for five of nine films with much La or Zr, and only 0.4 to 0.6 of the four highest measured constants, those of Nb₂O₅, SrTa₂O₆, LaLuO₃ and a bismuth borate.", "electronic_dielectric_constant": 2.68, "static_dielectric_constant": 5.02, "mean_born_charges_e": {"N": -2.04, "O": -1.72, "Si": 3.17}}, "run_times": ["r²SCAN+rVV10 relaxation, perturbation theory with a field and Allen–Feldman sums in our DFT code (99 atoms): 373 s on 16 vCPUs (AMD EPYC)."]}